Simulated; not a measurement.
{"formula": "Sc5Ni4Ga", "space_group": "P4/mmm", "property": "Bader charges", "method": {"name": "r²SCAN, with Bader's analysis of the density", "program": "our DFT code", "known_error": "In our tests on over 100 crystals, our DFT code's and VASP's mean charges of an element differed by 0.01 e in the median, and by about 0.3 e at most, in perchlorates, where our DFT code's match a calculation with all the electrons."}, "notes": ["A Bader charge is not an oxidation state: in a salt it's usually smaller, and in an alloy it also counts how the atoms share the space.", "Our own script averages the atoms' charges, and gives any maximum of the density on a bond between two like atoms of a non-metal or metalloid to those atoms.", "Electrons between the atoms, as in an electride, count as an atom's unless the density has a maximum there."], "values": {"mean_charges_e": {"Sc": 1.47, "Ni": -1.51, "Ga": -1.32}, "mean_basin_volumes_Å3": {"Sc": 11.1, "Ni": 20.7, "Ga": 23.9}}, "structure": {"cell": {"a": 3.167, "c": 16.152}, "sites": [["Sc", "1a", 0, 0, 0], ["Sc", "2g", 0, 0, 0.1945], ["Sc", "2g", 0, 0, 0.3875], ["Ni", "2h", 0.5, 0.5, 0.0972], ["Ni", "2h", 0.5, 0.5, 0.2935], ["Ga", "1d", 0.5, 0.5, 0.5]], "relaxed_in": "r²SCAN", "starting_structure": "a calculated one from the Alexandria database"}, "ground_state": {"method": "r²SCAN", "program": "our DFT code", "energy_above_hull_meV_per_atom": 15, "magnetic_order": "none"}, "run_times": {"this_property": ["Our DFT code, r²SCAN single point with Bader charges (10 atoms, 512 k-points): 25 s on 4 vCPUs (AMD EPYC)."]}}